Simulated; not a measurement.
{"formula": "LuVO4", "space_group": "I4_1/a", "property": "large polarons", "method": {"name": "r²SCAN, by Fröhlich's model and Feynman's solution of it, from the band masses, the Born charges and the vibrations at Γ", "program": "dft", "known_error": "In our tests on six simple semiconductors and halides, the electrons' coupling lay within 20% of the value that follows from measurements in five (listed by Devreese, arXiv:cond-mat/0004497) and was half of it in CuCl (whose measured phonon we took from memory), and holes, edges of d or f bands and compounds of Pb, Bi or Po weren't tested."}, "notes": ["r²SCAN puts lutetium's filled 4f level too high, which may make the holes too heavy. In our tests on 66 wide-gap oxides of Lu, their conductivity mass in r²SCAN was typically 1.5 times that on HSE06's bands, and in 20 it was over twice that.", "Masses are in electron masses, at the polar phonons' energy from each band edge, and α is the Fröhlich coupling. The model leaves out short-range forces, which can trap a carrier whatever its α.", "The remaining notes are on the crystal's structure and ground state.", "A real form can lie above another if it is made at high pressure or temperature. DFT can also misrank two forms, as r²SCAN puts rutile above anatase, and hcp Co above bcc.", "In our tests on thirteen oxides of pentavalent V, the gap in r²SCAN was from 13% narrower than the measured one to 30% wider, and more often wider."], "caution": "Some of these results are doubtful; see the notes after them.", "structure": {"origin_choice": 2, "cell": {"a": 4.97, "c": 10.991}, "sites": [["Lu", "4a", 0, 0.25, 0.125], ["V", "4b", 0, 0.25, 0.625], ["O", "16f", 0.1502, 0.006, 0.2938]], "relaxed_in": "r²SCAN", "starting_structure": "a calculated one from the Materials Project"}, "values": {"electron_frohlich_coupling": 3.48, "electron_polaron_binding_meV": 231, "electron_polaron_mass_m_e": 5.5, "hole_frohlich_coupling": 3.86, "hole_polaron_binding_meV": 258, "hole_polaron_mass_m_e": 9.7, "mean_longitudinal_polar_phonon_meV": 63}, "ground_state": {"method": "r²SCAN", "program": "dft", "energy_above_hull_meV_per_atom": 21, "magnetic_order": "none"}, "notes_on_the_results": {"notes": ["ε∞ is 4.84 and ε₀ is 15.9, and 1/ε∞ − 1/ε₀, as a mean over directions, is 0.143. The longitudinal polar modes that screen most lie between 28 and 113 meV. One mean stands for them only roughly.", "Electrons, at Γ: the conductivity mass is 2.4, and α uses ⟨√m⟩² = 2.5. Summed over the polar modes, α is 3.48, and with a mean phonon of 63 meV the length √(ħ/2mω) is 4.9 Å. The polaron is bound by 231 meV, and its mass is 5.5. By direction and band, the masses run from about 1.8 to 5.7 or more, so one mass stands for them only roughly. So heavy a carrier, with so short a length, may really be a small polaron, which this model doesn't describe.", "Holes, at Γ: the conductivity mass is 2.8, and α uses ⟨√m⟩² = 3.1, over 2 bands. Summed over the polar modes, α is 3.86, and with a mean phonon of 63 meV the length √(ħ/2mω) is 4.4 Å. The polaron is bound by 258 meV, and its mass is 9.7. With the band's anisotropy, the coupling is taken to add to the polaron's mass as α = 4.74 would in a round band. The bands' mixing, which is left out, would make the polaron heavier. By direction and band, the masses run from about 1.1 to 10 or more, so one mass stands for them only roughly. So heavy a carrier, with so short a length, may really be a small polaron, which this model doesn't describe.", "The remaining notes are on the crystal's structure and ground state.", "The crystal's relaxation began in space group C2/c with 12 atoms in the primitive cell, and ended within 0.03 Å of the higher symmetry of space group I4_1/a.", "The crystal lies 21 meV per atom above another structure of this formula, a measured one (COD 9013518) in space group I4_1/amd."]}, "run_times": {"this_property": ["r²SCAN DFPT Γ-point phonons, permittivity and Born charges with their ground state (12 atoms, 128 k-points): 2.1 min on 16 vCPUs (AMD EPYC).", "r²SCAN single point with band energies (12 atoms, 75 k-points, bands at 56 k-points): 10 s on 4 vCPUs (AMD EPYC).", "Together these used 34 vCPU-minutes."]}}